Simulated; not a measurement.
{"formula": "InUF6", "space_group": "Fm-3m", "property": "magnetic ground state among collinear orders", "method": {"name": "r²SCAN+U (U = 1 eV on uranium)", "program": "dft", "known_error": "On oxides and halides of Ce and uranium we have tested it on only two measured magnets, which are too few to give its error."}, "notes": ["The moments are spins alone, and a site's is that within a sphere whose radius is about 0.4 of its atom's shortest bond.", "The values with spin–orbit coupling rest on a further run, with no atom moved and the spins started along c. All the others leave it out. A small change in an actinide's spin doesn't show that the coupling matters little.", "The moments on uranium are the spins alone, without the orbital moment, which opposes the spin and is usually as large or larger. The real moments on uranium, and their order, may be quite different, or they may vanish.", "In our tests on UO₂, CeO₂ and CeF₃, the gap in r²SCAN+U was about 1 to 3 eV too narrow (against the measured gaps in Chen and Kaltsoyannis, J. Phys. Chem. C 126, 11426, 2022; Lukens et al., Chemical Science, 2023; and Itoh et al., Journal of Luminescence, 2009).", "With spin–orbit coupling a gap in r²SCAN+U is usually too narrow, so it needn't be nearer the real one than the gap without."], "caution": "Some of these results are doubtful; see the notes after them.", "structure": {"cell": {"a": 9.594}, "sites": [["In", "4a", 0, 0, 0], ["U", "4b", 0.5, 0.5, 0.5], ["F", "24e", 0.2826, 0, 0]], "relaxed_in": "r²SCAN+U (U = 1 eV on uranium)", "starting_structure": "a calculated one from the Alexandria database"}, "values": {"magnetic_order": "antiferromagnetic", "kind_of_order_is_decided_in_this_method": true, "net_moment_μB_per_formula_unit": 0.0, "site_moments_μB": {"U": [0.9, -0.9]}, "with_spin_orbit": {"sizes_of_spin_moments_μB": {"U": 0.83}}, "without_it_on_the_same_k_points": {"sizes_of_spin_moments_μB": {"U": 0.9}}, "list_of_orders": [{"order": "the ground state's order (spins opposed in half of the U–U pairs at 6.78 Å)", "energy_meV_per_magnetic_atom": -1.2}, {"order": "spins opposed in 2/3 of the U–U pairs at 6.78 Å", "energy_meV_per_magnetic_atom": -0.5}, {"order": "parallel spins", "energy_meV_per_magnetic_atom": 0}, {"order": "no moments", "energy_meV_per_magnetic_atom": 903}]}, "ground_state": {"method": "r²SCAN+U", "program": "dft", "energy_above_hull_meV_per_atom": 182}, "notes_on_the_results": {"notes": ["By their coarse meshes of k-points, the list's energies can be several meV off.", "Spins are opposed in half of the U–U pairs at 6.78 Å and in all at 9.59 Å. The spins form alternating (111) layers, 5.5 Å apart. With its spins parallel, the net moment is 1.00 μB per formula unit, which counts the spin outside the spheres too.", "This is the lowest state found from four collinear starts. The list's distances and energies, per U, are from rougher runs with fewer k-points, on the structure relaxed from parallel spins. With the full k-points, and relaxed only where that promised a gain, this state lies 0.8 meV per U below parallel spins. Relaxing this order promised next to no gain, so its structure is the one to which the parallel start relaxed. In the list, the state at +903 is a metal.", "The electrons with a U may settle in several states, and this is the lowest that a search found in this cell."]}}